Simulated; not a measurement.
{"formula": "Y2CoCuC", "space_group": "P4/mmm", "property": "plasma frequency and Fermi velocity", "method": {"name": "r²SCAN", "program": "The DFT code and BoltzTraP2 26.3.1", "known_error": "In our tests on 28 metals, its plasma frequencies missed the measured ones by 13% in the median and were mostly too high, most of all in the magnets Fe and FeSn, at 1.7 and 2.6 times the measured."}, "notes": ["BoltzTraP2 interpolated the bands from 1869 irreducible k-points. The sums over the Fermi surface are at 300 K, without spin–orbit coupling. The plasma frequency is Drude's, unscreened. All electrons are taken to have one mean free path λ, which isn't calculated. Correlations that make electrons heavier are left out.", "These are the figures of the magnetic order that is given, and can change much with that order.", "The remaining notes are on the crystal's structure and ground state.", "r²SCAN puts the magnetic metals Cr, Fe and Co too low in energy beside many of their compounds, so one that has been made can seem unstable, most of all where that element is among its competing phases."], "caution": "The crystal's structure or ground state is in some doubt; see the notes after the results.", "values": {"plasma_frequency_eV": 3.17, "rms_fermi_velocity_1e5_m_per_s": 3.98, "resistivity_times_mean_free_path_1e-16_ohm_m2": 20.8, "lowest_plasma_frequency_eV": 3.0, "highest_plasma_frequency_eV": 3.48, "resistivity_times_mean_free_path_along_best_axis_1e-16_ohm_m2": 18.2, "resistivity_times_mean_free_path_along_worst_axis_1e-16_ohm_m2": 22.4}, "structure": {"cell": {"a": 4.944, "c": 3.588}, "sites": [["Y", "2e", 0, 0.5, 0.5], ["Co", "1a", 0, 0, 0], ["Cu", "1c", 0.5, 0.5, 0], ["C", "1b", 0, 0, 0.5]], "relaxed_in": "r²SCAN", "starting_structure": "a calculated one from the Open Quantum Materials Database"}, "ground_state": {"method": "r²SCAN", "program": "dft", "energy_above_hull_meV_per_atom": 1, "magnetic_order": "antiferromagnetic"}, "notes_on_the_results": {"notes": ["The plasma frequency is 3.00 eV in the ab plane and 3.48 along c, with a root mean square of 3.17. On their own k-mesh, these sums have 0.43 states per eV and atom at the Fermi level.", "The resistivity times λ is 22.4 × 10⁻¹⁶ Ω m² in the ab plane and 18.2 along c, with a harmonic mean of 20.8.", "The remaining notes are on the crystal's structure and ground state.", "DFT often gives a metal weak moments that the real one lacks, so this one's may not be real."]}, "run_times": {"this_property": ["r²SCAN single point with band energies, 12 runs (10 atoms, 490 k-points, spin-polarised): from 15 s (bands at 54 k-points) to 42 s (bands at 623 k-points) on 16 vCPUs (AMD EPYC), summing to 5.8 min.", "BoltzTraP2, band interpolation and Boltzmann transport, 5 runs (10 atoms, 10 bands): from 5 s (54 irreducible k-points) to 25 s (1,869 irreducible k-points) on 4 vCPUs (AMD EPYC), summing to 49 s.", "Together these used 96 vCPU-minutes."]}}